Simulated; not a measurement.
{"formula": "Sc2Fe5C4", "space_group": "Fmmm", "property": "plasma frequency and Fermi velocity", "method": {"name": "r²SCAN", "program": "The DFT code and BoltzTraP2 26.3.1", "known_error": "In our tests on 28 metals, its plasma frequencies missed the measured ones by 13% in the median and were mostly too high, most of all in the magnets Fe and FeSn, at 1.7 and 2.6 times the measured."}, "notes": ["BoltzTraP2 interpolated the bands from 345 irreducible k-points. The sums over the Fermi surface are at 300 K, without spin–orbit coupling. The plasma frequency is Drude's, unscreened. All electrons are taken to have one mean free path λ, which isn't calculated. Correlations that make electrons heavier are left out.", "These are the figures of the magnetic order that is given, and can change much with that order.", "The remaining notes are on the crystal's structure and ground state.", "r²SCAN puts the magnetic metals Cr, Fe and Co too low in energy beside many of their compounds, so one that has been made can seem unstable, most of all where that element is among its competing phases.", "r²SCAN can give a metal moments that are too large, or that the real one lacks, and can choose the wrong order."], "caution": "The crystal's structure or ground state is in some doubt; see the notes after the results.", "structure": {"cell": {"a": 4.783, "b": 9.418, "c": 9.988}, "sites": [["Sc", "8i", 0, 0, 0.3456], ["Fe", "4a", 0, 0, 0], ["Fe", "8e", 0.25, 0.25, 0], ["Fe", "8f", 0.25, 0.25, 0.25], ["C", "16m", 0, 0.1492, 0.1391]], "relaxed_in": "r²SCAN", "starting_structure": "a calculated one from the Open Quantum Materials Database"}, "values": {"plasma_frequency_eV": 3.16, "rms_fermi_velocity_1e5_m_per_s": 2.37, "resistivity_times_mean_free_path_1e-16_ohm_m2": 12.5, "lowest_plasma_frequency_eV": 2.67, "highest_plasma_frequency_eV": 3.43, "resistivity_times_mean_free_path_along_best_axis_1e-16_ohm_m2": 10.8, "resistivity_times_mean_free_path_along_worst_axis_1e-16_ohm_m2": 17.4, "spin_polarisation_of_current_percent": -2}, "ground_state": {"method": "r²SCAN", "program": "dft", "energy_above_hull_meV_per_atom": 192, "magnetic_order": "ferrimagnetic", "kind_of_order_is_decided_in_this_method": false}, "notes_on_the_results": {"notes": ["The plasma frequency is 3.43 eV along b, 3.33 along a and 2.67 along c, with a root mean square of 3.16.", "The resistivity times λ is 10.8 × 10⁻¹⁶ Ω m² along b, 11.1 along a and 17.4 along c, with a harmonic mean of 12.5.", "The mean plasma frequency is 2.21 eV for the majority spin and 2.26 eV for the minority spin, which add in squares. In these sums the two spins have 0.32 and 0.38 states per eV and atom, with root-mean-square velocities of 2.45 and 2.30 × 10⁵ m/s. With one relaxation time, the current's spin polarisation is 2%, in favour of the minority spin.", "The remaining notes are on the crystal's structure and ground state.", "The magnetic order is undecided, since the lowest states are too close to rank with confidence."]}, "run_times": {"this_property": ["r²SCAN single point with band energies, 3 runs (11 atoms, 864 k-points, spin-polarised): from 24 s (bands at 136 k-points) to 31 s (bands at 320 k-points) on 16 vCPUs (AMD EPYC), summing to 81 s.", "BoltzTraP2, band interpolation and Boltzmann transport, 2 runs (11 atoms, 14 bands): 5 s (136 irreducible k-points) and 6 s (345 irreducible k-points) on 4 vCPUs (AMD EPYC).", "Together these used 22 vCPU-minutes."]}}